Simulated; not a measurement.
{"formula": "MgNiSi2O6", "space_group": "C2/c", "property": "effective masses", "method": {"name": "r²SCAN+U without spin–orbit coupling or phonons, as the bare bands' conductivity masses, averaged over each edge's carriers at 300 K", "program": "The DFT code and BoltzTraP2 26.3.1"}, "notes": ["A carrier's mass is the harmonic mean over directions.", "The distance to the next band is the least at one k-point, among the states within 0.1 eV of the edge.", "The moments are held in their order, which a real crystal may have lost at 300 K. Another order, even of nearly the same energy, can halve or double a heavy mass.", "These masses can depend strongly on the U, and with the same U two codes differed by a quarter in one of our tests. Real carriers in such a crystal may hop as small polarons, which are left out.", "The remaining notes are on the crystal's structure and ground state.", "In our tests on oxides of divalent Mn or Ni, the gap in r²SCAN with a U was mostly too narrow, by up to 1.8 eV.", "r²SCAN+U can choose the wrong magnetic order, or give one to a crystal that really has none."], "caution": "Some of these results are doubtful; see the notes after them.", "values": {"electron_mass_mₑ": 13, "electron_masses_by_direction_mₑ": {"along b": 5.3, "at 15° from [10−1]": 33, "at 20° from [101]": 48}, "electron_density_of_states_mass_mₑ": 9.5, "effective_density_of_conduction_states_at_300_K_per_cm3": 7.3e+20, "distance_to_the_next_conduction_band_of_its_spin_eV": 0.0, "hole_mass_mₑ": 8.4, "hole_masses_by_direction_mₑ": {"along a": 4.1, "normal to the ab plane": 16, "along b": 20}, "hole_density_of_states_mass_mₑ": 12, "effective_density_of_valence_states_at_300_K_per_cm3": 9.9e+20, "distance_to_the_next_valence_band_of_its_spin_eV": 0.0}, "structure": {"cell": {"a": 9.393, "b": 8.787, "c": 4.976, "beta": 102.12}, "sites": [["Mg", "4e", 0, 0.2687, 0.25], ["Ni", "4e", 0, 0.9057, 0.25], ["Si", "8f", 0.2007, 0.4097, 0.7891], ["O", "8f", 0.1227, 0.0919, 0.1412], ["O", "8f", 0.121, 0.2656, 0.6328], ["O", "8f", 0.1463, 0.4408, 1.0835]], "relaxed_in": "r²SCAN+U (U = 2.4 eV on Ni)", "starting_structure": "a calculated one from the Materials Project"}, "ground_state": {"method": "r²SCAN+U", "program": "dft", "energy_above_hull_meV_per_atom": 14, "magnetic_order": "antiferromagnetic"}, "notes_on_the_results": {"notes": ["The magnetic cell is twice as large as the crystal's primitive cell. That folds the bands, so the next band can be the same one, brought from another wavevector.", "The remaining notes are on the crystal's structure and ground state.", "The crystal's relaxation moved far from the starting structure."], "on_the_method": {"known_error": "We have no test on magnets or on bands as narrow as its electrons' and holes', whose masses depend strongly on the functional and the U, and whose real carriers often hop as small polarons."}}, "run_times": {"this_property": ["r²SCAN+U single point with band energies, 8 runs (40 atoms, 108 k-points, spin-polarised): from 27 s (bands at 1 k-point) to 3.5 min (bands at 160 k-points) on 16 vCPUs, summing to 12 min.", "BoltzTraP2, band interpolation and Boltzmann transport (40 atoms, 22 bands, 348 irreducible k-points): 8 s on 4 vCPUs (AMD EPYC).", "Together these used 3.3 vCPU-hours."]}}